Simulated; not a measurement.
{"series": "Core levels of the products of the adsorption of chlorinating gases on bare InP(110)", "what_changes": "the gas", "about": "These values are gathered from the members' own records, and the series may have further members that aren't given here. A pair of members is compared in the methods that have both. The methods disagree on it if two put it in opposite orders, each by more than any stated margin, and it's otherwise too close to tell if one is within that margin. Signs are counted likewise. A percentage is null where the mean size is within the margin. Agreement between methods doesn't show that they're right.", "quantities": [{"quantity": "Cl 2p3/2 binding energy from the clean face's vacuum level, in eV", "methods_and_checks": ["Plane-wave PAW DFT in VASP 6.6.1, as the difference of total energies with and without a core hole, corrected on a surface for the hole's periodic images. Each functional takes the same structure, which r²SCAN+rVV10 in our DFT code relaxed, mostly from a learned potential's proposal. Each element's binding energies are tied to one measured line, so the functionals' agreement on their size shows little, and it's their changes between members that test them. The runs have a frozen core, and on our test molecules r²SCAN's 2p shifts of Al, Si, P and S were on average 6 to 7% larger than all-electron PySCF's, by up to 0.6 eV, and some metals' were off by as large a share or more. A small shift whose initial- and final-state parts nearly cancel can be off by a larger one. A member with unlike atoms of an element gives the sort that its note names. Unless the quantity names an element, that atom can be of another element from one member to the next, as the one that binds comes first. Outside metals each face has its own zero, its vacuum level, so a change of binding energy between faces includes that of their potentials, and spectra wouldn't show it as it stands. Members can differ in their site and coverage, and their own records have the known errors."], "members": [{"member": "HCl", "note": "2p3/2 of Cl, bonded to In of the surface; its sort is unchecked against measurements", "r²SCAN": 202.39, "HSE06": 202.32, "PBEsol": 202.44}, {"member": "Cl2", "note": "2p3/2 of Cl, bonded to P of the surface; its sort is unchecked against measurements", "r²SCAN": 204.32, "HSE06": 204.28, "PBEsol": 204.22}], "agreement": {"margin": 0.1, "all methods": {"on_each_member's_sign": {"agree": 2, "disagree": 0}, "on_each_pair's_order": {"agree": 1, "disagree": 0}}, "HSE06 against r²SCAN": {"on_each_member's_sign": {"agree": 2, "disagree": 0}, "on_each_pair's_order": {"agree": 1, "disagree": 0}, "mean_difference": -0.055, "mean_absolute_difference_as_percent_of_the_mean_size": 0.0, "mean_absolute_difference_in_changes_between_members_as_percent_of_their_mean_size": 1.6}, "PBEsol against r²SCAN": {"on_each_member's_sign": {"agree": 2, "disagree": 0}, "on_each_pair's_order": {"agree": 1, "disagree": 0}, "mean_difference": -0.025, "mean_absolute_difference_as_percent_of_the_mean_size": 0.0, "mean_absolute_difference_in_changes_between_members_as_percent_of_their_mean_size": 7.8}}}, {"quantity": "shift of the named atom's line from the free molecule's, in eV", "methods_and_checks": ["Plane-wave PAW DFT in VASP 6.6.1, as the difference of total energies with and without a core hole, corrected on a surface for the hole's periodic images. Each functional takes the same structure, which r²SCAN+rVV10 in our DFT code relaxed, mostly from a learned potential's proposal. Each element's binding energies are tied to one measured line, so the functionals' agreement on their size shows little, and it's their changes between members that test them. The runs have a frozen core, and on our test molecules r²SCAN's 2p shifts of Al, Si, P and S were on average 6 to 7% larger than all-electron PySCF's, by up to 0.6 eV, and some metals' were off by as large a share or more. A small shift whose initial- and final-state parts nearly cancel can be off by a larger one. A member with unlike atoms of an element gives the sort that its note names. Unless the quantity names an element, that atom can be of another element from one member to the next, as the one that binds comes first. Outside metals each face has its own zero, its vacuum level, so a change of binding energy between faces includes that of their potentials, and spectra wouldn't show it as it stands. Members can differ in their site and coverage, and their own records have the known errors."], "members": [{"member": "HCl", "note": "2p3/2 of Cl, bonded to In of the surface; counted from free HCl's Cl bonded to H; its sort is unchecked against measurements", "r²SCAN": -5.0, "HSE06": -5.07, "PBEsol": -4.95}, {"member": "Cl2", "note": "2p3/2 of Cl, bonded to P of the surface; counted from free Cl2's Cl bonded to Cl; its sort is unchecked against measurements", "r²SCAN": -3.6, "HSE06": -3.62, "PBEsol": -3.69}], "agreement": {"margin": 0.1, "all methods": {"on_each_member's_sign": {"agree": 2, "disagree": 0}, "on_each_pair's_order": {"agree": 1, "disagree": 0}}, "HSE06 against r²SCAN": {"on_each_member's_sign": {"agree": 2, "disagree": 0}, "on_each_pair's_order": {"agree": 1, "disagree": 0}, "mean_difference": -0.045, "mean_absolute_difference_as_percent_of_the_mean_size": 1.0, "mean_absolute_difference_in_changes_between_members_as_percent_of_their_mean_size": 3.6}, "PBEsol against r²SCAN": {"on_each_member's_sign": {"agree": 2, "disagree": 0}, "on_each_pair's_order": {"agree": 1, "disagree": 0}, "mean_difference": -0.02, "mean_absolute_difference_as_percent_of_the_mean_size": 1.6, "mean_absolute_difference_in_changes_between_members_as_percent_of_their_mean_size": 10.0}}}, {"quantity": "shift from the substrate's own line, of a surface atom that the species has changed, in eV", "methods_and_checks": ["Plane-wave PAW DFT in VASP 6.6.1, as the difference of total energies with and without a core hole, corrected on a surface for the hole's periodic images. Each functional takes the same structure, which r²SCAN+rVV10 in our DFT code relaxed, mostly from a learned potential's proposal. Each element's binding energies are tied to one measured line, so the functionals' agreement on their size shows little, and it's their changes between members that test them. The runs have a frozen core, and on our test molecules r²SCAN's 2p shifts of Al, Si, P and S were on average 6 to 7% larger than all-electron PySCF's, by up to 0.6 eV, and some metals' were off by as large a share or more. A small shift whose initial- and final-state parts nearly cancel can be off by a larger one. A member with unlike atoms of an element gives the sort that its note names. Unless the quantity names an element, that atom can be of another element from one member to the next, as the one that binds comes first. Outside metals each face has its own zero, its vacuum level, so a change of binding energy between faces includes that of their potentials, and spectra wouldn't show it as it stands. Members can differ in their site and coverage, and their own records have the known errors."], "members": [{"member": "HCl", "note": "3d5/2 of surface In bonded to 3 P, and to Cl of the species; its sort is unchecked against measurements", "r²SCAN": -0.33, "HSE06": -0.33, "PBEsol": -0.3}, {"member": "Cl2", "note": "3d5/2 of surface In bonded to 3 P, and to Cl of the species; its sort is unchecked against measurements", "r²SCAN": 0.0, "HSE06": 0.01, "PBEsol": 0.01}], "agreement": {"margin": 0.1, "all methods": {"on_each_member's_sign": {"agree": 1, "disagree": 0, "too_close_to_tell": 1}, "on_each_pair's_order": {"agree": 1, "disagree": 0}}, "HSE06 against r²SCAN": {"on_each_member's_sign": {"agree": 1, "disagree": 0, "too_close_to_tell": 1}, "on_each_pair's_order": {"agree": 1, "disagree": 0}, "mean_difference": 0.005, "mean_absolute_difference_as_percent_of_the_mean_size": 3.0, "mean_absolute_difference_in_changes_between_members_as_percent_of_their_mean_size": 3.0}, "PBEsol against r²SCAN": {"on_each_member's_sign": {"agree": 1, "disagree": 0, "too_close_to_tell": 1}, "on_each_pair's_order": {"agree": 1, "disagree": 0}, "mean_difference": 0.02, "mean_absolute_difference_as_percent_of_the_mean_size": 12.1, "mean_absolute_difference_in_changes_between_members_as_percent_of_their_mean_size": 6.1}}}]}